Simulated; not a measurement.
{"formula": "Rb2NaPdF6", "space_group": "I4/mmm", "property": "refractive index and optical absorption", "method": {"name": "r²SCAN by independent particles, moved to HSE06's gap, without excitons, local fields, phonons or spin–orbit coupling", "program": "dft", "known_error": "We have no test on magnets, and in our tests on 54 other crystals with direct gaps over 1.2 eV, it missed the refractive index measured below the gap by 3% on average."}, "notes": ["The onsets share the error of HSE06's gap. In our one test on a magnet of a 4d or 5d metal HSE06's gap was about 2 eV wider than the measured one, and in 44 magnetic insulators of 3d metals it missed by 0.7 eV on average.", "The remaining notes are on the crystal's structure and ground state.", "r²SCAN can choose the wrong magnetic order, or give one to a crystal that really has none."], "caution": "Some of these results are doubtful; see the notes after them.", "values": {"refractive_index_at_long_wavelengths": 1.56, "electronic_permittivity": 2.44, "refractive_index_at_589_nm": 1.59, "refractive_index_at_589_nm_by_polarisation": {"across c": 1.59, "along c": 1.57}, "birefringence_at_long_wavelengths": 0.024, "birefringence_at_589_nm": 0.019, "abbe_number": 30, "onset_of_direct_absorption_at_1_per_μm_eV": 3.3, "onset_above_band_gap_eV": 0.61, "onset_of_direct_absorption_at_10_per_μm_eV": 3.51, "direct_absorption_at_589_nm_per_μm": 0, "efficiency_of_an_ideal_solar_cell_0.5_μm_thick_by_direct_absorption_percent": 1.8}, "structure": {"cell": {"a": 5.956, "c": 8.809}, "sites": [["Rb", "4d", 0, 0.5, 0.25], ["Na", "2a", 0, 0, 0], ["Pd", "2b", 0, 0, 0.5], ["F", "4e", 0, 0, 0.2527], ["F", "8h", 0.2669, 0.2669, 0]], "relaxed_in": "r²SCAN", "starting_structure": "a calculated one from the Materials Project"}, "ground_state": {"method": "r²SCAN", "program": "dft", "energy_above_hull_meV_per_atom": 0, "magnetic_order": "antiferromagnetic", "kind_of_order_is_decided_in_this_method": false}, "notes_on_the_results": {"notes": ["Every transition is moved up by 1.77 eV, which makes the least direct gap 2.75 eV, as in HSE06. The band gap in HSE06 is 2.70 eV, and without phonons nothing is absorbed between the two.", "The transition across r²SCAN's least direct gap is forbidden or nearly so: its Kane energy 2|p|²/m is under 0.01 eV. No transition at that point up to 3.0 eV higher has a mean Kane energy of 1 eV.", "Direct absorption that is under 1 per μm, but can still matter in a thick piece, begins at the least direct gap of 2.75 eV.", "Some polarisation reaches 1 per μm at 3.28 eV, and at 3.42 eV all of them do, a spread of 0.14 eV. By axis, it is first reached at 3.42 eV across c and 3.28 eV along c.", "Up to 10 eV, the mean ε₂, smoothed by 0.1 eV, has peaks of 0.40 at 3.5 eV, 0.36 at 5.6 eV, 3.2 at 6.2 eV and 3.6 at 7.9 eV.", "Sunlight (AM1.5G) offers 4.0 mA/cm² above the band gap of 2.70 eV, of which a film 500 nm thick on a mirror, with no reflection at its front, absorbs 0.8 by direct transitions. With only the radiative loss of a perfect absorber with that gap, a film's efficiency would be 1.8%. That is as uncertain as the absorption near the edge.", "The shift exceeds the gap that it corrects, so the strength of the absorption near the edge is uncertain. Where that absorption is strong, the index is uncertain too, even at long wavelengths. In a magnet one shift for all transitions is crude, and those within an ion's own shell, which colour many such crystals, are missing.", "The remaining notes are on the crystal's structure and ground state.", "Learned potentials relaxed some other structures of this formula and put them higher, and DFT didn't calculate them, so one may still be lower.", "The magnetic order is undecided, since the lowest states are too close to rank with confidence.", "Without a U, the gap in r²SCAN of a compound with moments on an open d shell can be several times too narrow."]}, "run_times": {"this_property": ["HSE06 single point (20 atoms, 32 k-points, spin-polarised): 23 s on 16 vCPUs (AMD EPYC).", "r²SCAN single point with independent-particle optics (20 atoms, 150 k-points, 75-point k-mesh for the optics, 162 bands, k·p interpolation between the k-points, spin-polarised): 30 s on 16 vCPUs (Intel Xeon).", "r²SCAN single point with independent-particle optics (20 atoms, 150 k-points, 1 k-point for the optics, 37 empty bands, spin-polarised): 27 s on 16 vCPUs (AMD EPYC).", "Together these used 21 vCPU-minutes."]}}